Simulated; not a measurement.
{"formula": "Na2Cd(PO4)F", "space_group": "Pnma", "property": "elastic stiffness", "method": {"name": "r²SCAN, from the stresses under strains of about 1% with the atoms relaxed, at 0 K", "program": "dft", "known_error": "In our tests of r²SCAN on semiconductors and insulators without moments, the bulk modulus was typically 6% from the measured one (167 crystals), and the shear modulus 4%, mostly too high (57)."}, "notes": ["The constants are the independent ones, in Voigt's notation, with x along a and y in the plane of a and b.", "The first three moduli are a polycrystal's, as Hill's means of Reuss's and Voigt's bounds, and they give the sound speeds and the Debye temperature. The hydrostatic bulk modulus is a single crystal's, in the limit of zero pressure. The minimum conductivity is Cahill's estimate of what vibrations alone would carry in the same solid fully disordered, at high temperature, and isn't the crystal's.", "An elastically stable crystal can still have unstable vibrations.", "The remaining notes are on the crystal's structure and ground state.", "The gap in r²SCAN is typically 20 to 30% too narrow, by our tests."], "values": {"bulk_modulus_GPa": 76.5, "shear_modulus_GPa": 38.7, "young_modulus_GPa": 99.3, "poisson_ratio": 0.28, "elastically_stable": true, "elastic_constants_GPa": {"C11": 98.0, "C12": 48.4, "C13": 48.3, "C22": 157, "C23": 60.9, "C33": 137, "C44": 41.1, "C55": 38.8, "C66": 37.3}, "density_g_per_cm3": 4.02, "hydrostatic_bulk_modulus_GPa": 74.4, "bulk_modulus_bounds_GPa": [74.4, 78.5], "shear_modulus_bounds_GPa": [38.3, 39.0], "universal_anisotropy_index": 0.15, "bulk_over_shear_modulus": 1.98, "young_moduli_along_x_y_z_GPa": [75.4, 121, 103], "linear_compressibilities_along_x_y_z_per_TPa": [7.06, 2.82, 3.56], "longitudinal_sound_speed_km_per_s": 5.64, "transverse_sound_speed_km_per_s": 3.1, "mean_sound_speed_km_per_s": 3.46, "debye_temperature_K": 443, "minimum_lattice_thermal_conductivity_W_per_m_K": 1.2}, "structure": {"cell": {"a": 5.359, "b": 6.852, "c": 12.262}, "sites": [["Na", "8d", 0.2398, 0.009, 0.1744], ["Cd", "4c", 0.2716, 0.25, 0.4085], ["P", "4c", 0.2862, 0.25, 0.9228], ["O", "4c", 0.0769, 0.25, 0.5702], ["O", "4c", 0.1795, 0.25, 0.0394], ["O", "8d", 0.1986, 0.0682, 0.8593], ["F", "4c", 0.0042, 0.25, 0.265]], "relaxed_in": "r²SCAN", "starting_structure": "a calculated one from the Materials Cloud three-dimensional crystals database, as copied in the data set Massive Atomic Diversity"}, "ground_state": {"method": "r²SCAN", "program": "dft", "energy_above_hull_meV_per_atom": 0, "magnetic_order": "none"}, "run_times": {"this_property": ["r²SCAN relaxation in a fixed cell for the elastic constants, 7 runs (36 atoms, 48 k-points): from 17 s (1 step) to 73 s (5 steps) on 16 vCPUs, summing to 5.2 min."]}}